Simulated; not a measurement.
{"formula": "NaScPuCl6", "space_group": "P-31c", "property": "relaxed structure and formation energy", "method": {"name": "r²SCAN+rVV10", "program": "dft", "known_error": "On compounds of Pa to Cm in our tests, with or without rVV10, it missed over 50 measured formation enthalpies by 0.07 to 0.08 eV per atom and 147 volumes by 2.2% on average."}, "notes": ["A learned potential took the relaxation's first steps, and DFT finished it. No distortion of lower symmetry was looked for, except any that an order of spins or orbitals brings, so the crystal may be unstable against one.", "The values with spin–orbit coupling rest on a further run, with no atom moved and the spins started along c. All the others leave it out. With Pa to Cm we haven't tested the coupling's effect on the formation energy against measurement, and it can differ much between functionals and between programs.", "The hull is built from a list of measured and predicted phases of these elements, in the same method. Most of those were relaxed by a learned potential and then loosely by DFT, which in a few left the potential's cell as it was.", "In our tests the cohesive energies of 22 transition metals missed by 0.4 eV per atom on average, and a compound carries its elements' errors in proportion.", "In our tests the cohesive energies of Th to Cm missed by up to 1 eV per atom.", "The density takes Pu's mass number as 244.", "Our list of phases has no other structure of this formula, so none was compared.", "A partly filled 5f shell has several states in r²SCAN, and a calculation can end in one that is up to 0.1 eV per atom above the lowest, with another gap and another ranking of the magnetic orders.", "The moments on plutonium are the spins alone, without the orbital moment, which opposes the spin and is usually as large or larger. The real moments on plutonium, and their order, may be quite different, or they may vanish. With five 5f electrons plutonium's real moment is about 1 μB at most, and with six it is zero, so a larger spin here doesn't mean a larger real moment.", "Plutonium has no stable isotope, so this crystal is radioactive.", "r²SCAN+rVV10 can choose the wrong magnetic order, or give one to a crystal that really has none."], "caution": "Some of these results are doubtful; see the notes after them.", "values": {"formation_energy_eV_per_atom": -2.364, "energy_above_hull_meV_per_atom": 40, "cohesive_energy_eV_per_atom": 4.24, "band_gap_eV": 0.51, "gap_is_direct": false, "least_direct_gap_eV": 0.54, "density_g_per_cm3": 3.68, "volume_Å3_per_atom": 26.32, "magnetic_order": "ferromagnetic", "kind_of_order_is_decided_in_this_method": false, "net_moment_μB_per_formula_unit": 6.0, "formation_energy_with_spin_orbit_eV_per_atom": -2.338, "band_gap_with_spin_orbit_eV": 0.45, "dimensions_of_bonding": 3, "is_polar": false, "nearest_neighbours_Å": {"Sc–Cl": 2.53, "Na–Cl": 2.79, "Pu–Cl": 2.79}, "neighbours": {"Na": "6 Cl at 2.79 Å [NaCl₆ octahedron, angles 87 to 93°]", "Sc": "6 Cl at 2.53 Å [ScCl₆ octahedron]", "Pu": "6 Cl at 2.79 Å [PuCl₆ octahedron, angles 80 to 95°]", "Cl": "1 Sc at 2.53 Å, 1 Pu at 2.79 Å and 1 Na at 2.79 Å"}, "shortest_distances_of_other_pairs_Å": {"Sc–Pu": 3.91}, "lowest_mixture_of_other_formulas": [{"formula": "NaPu2Cl6", "space_group": "P-3", "share_of_atoms": 0.5, "formation_energy_eV_per_atom": -2.449, "structure_is_from": "our own calculations"}, {"formula": "Na3ScCl6", "space_group": "P2_1/c", "share_of_atoms": 0.185, "formation_energy_eV_per_atom": -2.299, "structure_is_from": "the Materials Project"}, {"formula": "ScCl2", "space_group": "R3m", "share_of_atoms": 0.167, "formation_energy_eV_per_atom": -2.289, "structure_is_from": "Alexandria"}, {"formula": "ScCl3", "space_group": "R-3", "share_of_atoms": 0.148, "formation_energy_eV_per_atom": -2.51, "structure_is_from": "the Materials Project"}], "energy_above_that_mixture_meV_per_atom": 40}, "structure": {"cell": {"a": 6.767, "c": 11.946}, "sites": [["Na", "2b", 0, 0, 0], ["Sc", "2c", "1/3", "2/3", 0.25], ["Pu", "2d", "2/3", "1/3", 0.25], ["Cl", "12i", 0.0302, 0.3606, 0.1271]], "relaxed_in": "r²SCAN+rVV10", "before_relaxation": {"source": "a calculated one from the Alexandria database", "space_group": "P-31c", "cell": {"a": 6.831, "c": 12.515}, "sites": [["Na", "2b", 0, 0, 0], ["Sc", "2c", "1/3", "2/3", 0.25], ["Pu", "2d", "2/3", "1/3", 0.25], ["Cl", "12i", 0.0291, 0.3633, 0.1321]]}}, "notes_on_the_results": {"notes": ["Through its 6 Cl, Na shares corners with 6 Sc and 6 Pu. Through its 6 Cl, Sc shares edges with 3 Pu, and corners with 6 Na. Through its 6 Cl, Pu shares edges with 3 Sc, and corners with 6 Na.", "The formation energy is relative to bcc Na, hcp Sc (ferromagnetic in r²SCAN+rVV10, unlike the real metal; the moments lower that metal by about 40 meV per Sc atom), distorted δ-Pu (not its usual form, antiferromagnetic in r²SCAN+rVV10, unlike the real metal) and Cl₂ molecules.", "The magnetic order is undecided, since the lowest states are too close to rank with confidence.", "A distortion to a lower symmetry strains the crystal by up to 1.7% and shifts atoms by up to 0.08 Å, which is averaged out in the structure that is given. Before that averaging, Pu has 6 Cl (2 at 2.77, 2 at 2.79 and 2 at 2.82 Å).", "The band gap is indirect, from Γ to M. Both edges of the gap belong to the majority spin. The least direct gap within one spin lies at a point near k = (0.52, −0.1, 0.42). r²SCAN puts the filled 5f levels of plutonium too high and the empty ones too low, so the real gap may be much wider than r²SCAN's, as it was by 1.5 to 2 eV in our tests of three dioxides. Here k is in the reciprocal axes of the conventional cell.", "Spin–orbit coupling changes the gap by at most a third, and on average narrows the direct gaps by under a third of the least one, so the bands are taken not to be inverted by it."]}, "run_times": {"relaxation_and_ground_state": ["The learned potential PET-OMat, first guess at the structure, which DFT may not use (18 atoms): 10 s on 4 vCPUs (Intel Xeon).", "r²SCAN+rVV10 single point (18 atoms, 32 k-points, spin-polarised): 2.5 min on 4 vCPUs (Intel Xeon).", "r²SCAN+rVV10 single point, 15 runs (spin-polarised): from 18 s (18 atoms, 48 k-points, light settings) to 10 min (36 atoms, 48 k-points, light settings) on 16 vCPUs, summing to 36 min.", "r²SCAN+rVV10 relaxation, 5 runs (spin-polarised): from 2.6 min (18 atoms, 48 k-points, 6 steps) to 17 min (36 atoms, 24 k-points, 9 steps) on 16 vCPUs, summing to 45 min.", "r²SCAN+rVV10 single point with band energies, 3 runs (18 atoms, spin-polarised): from 40 s (32 k-points, bands at 17 k-points) to 4.0 min (96 k-points, bands at 54 k-points) on 16 vCPUs, summing to 8.5 min.", "r²SCAN+rVV10+SOC single point with band energies, 2 runs (18 atoms, 32 k-points): 8.6 min (bands at 17 k-points) and 29 min (with a search for the band edges over many further k-points) on 16 vCPUs.", "Together these used 34 vCPU-hours."]}}